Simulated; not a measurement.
{"title": "CH₃* + H* → CH₄(g), at two bonded surface atoms (Ga–CH₃ and N–H) on GaAs(110)", "sort": "recombinative desorption", "process": "epitaxy on GaAs from the vapour, or its doping, pretreatment or contamination", "equation": "CH₃* + H* → CH₄(g)", "surface": "GaAs(110): unreconstructed, and the face of cleavage rather than the usual one of growth. It is clean but for the reacting site. The site is two bonded surface atoms (Ga and N), of which the first bears CH₃ and the second H. In the equation, * marks a group on the surface.", "series": [{"series": "recombinative desorption, as the site's atoms change (reaction: CH₃* + H* → CH₄(g); crystal: GaAs; face: (110); cover of the other sites: none; site: two bonded surface atoms)", "what_changes": "the site's atoms", "here": "at two bonded surface atoms (Ga–CH₃ and N–H)"}, {"series": "recombinative desorption, as the reaction changes (crystal: GaAs; face: (110); cover of the other sites: none; site: two bonded surface atoms; site's atoms: Ga and N)", "what_changes": "the reaction", "here": "CH₃* + H* → CH₄(g), at two bonded surface atoms (Ga–CH₃ and N–H)"}], "method": {"slab": "The slab has 5 atomic layers, and was built at the bulk's r²SCAN+rVV10 lattice constants. Its lowest layer is held, as is the underside's ending of H. The top's reconstruction and cover were chosen, and weren't tested against others. For this record DFT relaxed all but the 24 held atoms of the slab's 77 (Ga₃₀As₂₉CH₁₆N), in a periodic cell of 11.98 by 11.30 Å at 90° (1.35 nm²) that is 25 Å high.", "dft": "Plane-wave PAW DFT in our DFT code, with a cutoff of 510 eV (around which the plane waves fade out), a 2×2 mesh of k-points shifted from Γ by 0.5 and 0.5 of a step, Gaussian smearing of 0.02 eV and a dipole correction. Each gas is one molecule in a box, at the same cutoff. Structures were converged on r²SCAN+rVV10's own forces, to 0.03 eV/Å unless a doubt says otherwise, by our optimiser, in which a learned potential only chooses the next point. Each energy is then a single point with a search for lower electronic states, magnetic ones included. The values in HSE06-D3(BJ), rev-vdW-DF2, RPBE and ωB97M-V are such single points on r²SCAN+rVV10's structures, and not those methods' own minima or saddles. RPBE has no dispersion term, so can put a state that dispersion binds, as it does a large adsorbed molecule, far too high.", "search": "Paths were searched with the potential PET-MAD (PET-MAD-S 1.6, learned from r²SCAN without spin), with D3(BJ) added. From 1 choice of reacting atoms it relaxed 96 poses with the bonds half made, tried to climb from 2 of them to saddles, and drove the bonds from 10 other starts, and found 12 paths, repeats included. One of the lowest paths was then tried in DFT. Each saddle has a negative curvature in DFT, and was followed down on both sides. A lower path, or another reaction altogether, may exist.", "zero_point_terms": "They are harmonic, from the vibrations of 11 atoms at and around the reacting bonds, with all the others held. Each is for r²SCAN+rVV10's own states, and needn't suit a method whose value is between others.", "warnings": "The optimiser's points go through the program's interface for dynamics, which can warn of a trajectory's energy whenever the search jumps to an unrelated structure. A real change of electronic state at a given structure shows against its single point, and is then listed as a doubt."}, "known_errors": ["This sort of step missed our check against measurements. Against 6 measured barriers to the desorption of H₂ from Si, Ge and diamond, and of HCl and HBr from Ge, with zero-point terms added and the lowest of our mechanisms for each, r²SCAN+rVV10 was off by 0.33 eV on average (15% of their mean size), and too high in 4. On the same structures the error was 0.34 eV (15%) in HSE06-D3(BJ), 0.43 eV (19%) in rev-vdW-DF2, 0.49 eV (21%) in RPBE. Of 8 differences over 0.3 eV between those cases, r²SCAN+rVV10 had the right sign in 8, and was off by 0.63 eV (39%) on average. Most of the references rest on desorption peaks with an assumed prefactor, and are uncertain by about 15%. The largest misses, on diamond, are each for one mechanism. ", "In 94 random steps of this kind, a second search with two to four times the tries found a path more than 0.1 eV lower, or one with no barrier, in 6, where barriers averaged 1.0 eV. Six slower ones hadn't ended, and neither search can find a mechanism that wasn't among its routes.", "On our structures, mostly of non-metals, VASP's single points repeated 133 of r²SCAN+rVV10's barriers to 0.008 eV on average (1% of their mean size), and 159 reaction energies to 0.012 eV (1%). A finer k-mesh moved such values by under 0.01 eV on average (under 1%), and by 0.17 eV at most.", "Energies are electronic ones, extrapolated to no smearing, with no zero-point, thermal or entropy terms and no spin–orbit coupling. They hold for this slab and coverage, and the slab's size wasn't varied for this case."], "reacting_bonds": {"site_and_mechanism": "the two groups join and leave", "bonds_to_form": ["C74–H73"], "bonds_to_break": ["Ga5–C74", "N2–H73"]}, "outcome": "One saddle was found on the path.", "values": [{"quantity": "barrier", "definition": "The energy of the saddle less that of the surface before the step.", "eV": {"r²SCAN+rVV10": 2.02, "HSE06-D3(BJ)": 2.09, "rev-vdW-DF2": 1.97, "RPBE": 2.01, "ωB97M-V": 2.26}, "agreement": "The slab's 4 methods with dispersion span 0.29 eV, or 14% of r²SCAN+rVV10's value.", "zero_point_term_to_add_eV": {"r²SCAN+rVV10": -0.15}}, {"quantity": "reverse barrier", "definition": "The energy of the saddle less that of the path's end.", "eV": {"r²SCAN+rVV10": 1.31, "HSE06-D3(BJ)": 1.33, "rev-vdW-DF2": 1.37, "RPBE": 1.48, "ωB97M-V": 1.48}, "agreement": "The slab's 4 methods with dispersion span 0.17 eV, or 13% of r²SCAN+rVV10's value.", "zero_point_term_to_add_eV": {"r²SCAN+rVV10": -0.11}}, {"quantity": "reaction energy", "definition": "The energy of the products apart less that of the surface before the step. It's negative where the step releases energy. The surface after is the lowest of 2 relaxed forms.", "eV": {"r²SCAN+rVV10": 0.91, "HSE06-D3(BJ)": 0.99, "rev-vdW-DF2": 0.75, "RPBE": 0.41, "ωB97M-V": 1.01}, "agreement": "The slab's 4 methods with dispersion agree on the sign, and span 0.26 eV, or 29% of r²SCAN+rVV10's value. RPBE, without dispersion, has the same sign as r²SCAN+rVV10.", "zero_point_term_to_add_eV": {"r²SCAN+rVV10": -0.07}}, {"quantity": "reaction energy before anything leaves", "definition": "The energy of the path's end less that of the surface before the step.", "eV": {"r²SCAN+rVV10": 0.71, "HSE06-D3(BJ)": 0.76, "rev-vdW-DF2": 0.61, "RPBE": 0.53, "ωB97M-V": 0.78}, "agreement": "The slab's 4 methods with dispersion agree on the sign, and span 0.17 eV, or 24% of r²SCAN+rVV10's value. RPBE, without dispersion, has the same sign as r²SCAN+rVV10.", "zero_point_term_to_add_eV": {"r²SCAN+rVV10": -0.05}}, {"quantity": "desorption energy of what leaves", "definition": "The energy of the products apart less that of the path's end. It includes the surface's relaxation afterwards, and no barrier to it was searched for.", "eV": {"r²SCAN+rVV10": 0.2, "HSE06-D3(BJ)": 0.23, "rev-vdW-DF2": 0.15, "RPBE": -0.13, "ωB97M-V": 0.23}, "agreement": "The slab's 4 methods with dispersion agree on the sign, and span 0.08 eV, or 40% of r²SCAN+rVV10's value. RPBE, without dispersion, has the opposite sign to r²SCAN+rVV10.", "zero_point_term_to_add_eV": {"r²SCAN+rVV10": -0.03}}], "rate_constants": {"about": "log₁₀ of rates in s⁻¹ over one saddle at one site, by harmonic transition-state theory. Each takes its method's energies, and r²SCAN+rVV10's quantum vibrations of the atoms that the zero-point terms cover, with those under 50 cm⁻¹ raised to that. The spread is that of the methods with dispersion. It isn't the whole error, since tunnelling, other paths, anharmonic motion and the other atoms' entropy are left out. None is given where a barrier is too low for the theory, or from a molecule that the method binds by under 3kT. They haven't been checked against measurements, and aren't rates of growth or etching.", "tables": [{"of": "From the surface before the step over the saddle.", "rates": [{"celsius": 400, "log10_per_second": {"r²SCAN+rVV10": -1.0, "HSE06-D3(BJ)": -1.5, "rev-vdW-DF2": -0.7, "RPBE": -0.9, "ωB97M-V": -2.8}, "spread_in_decades": 2.1}, {"celsius": 550, "log10_per_second": {"r²SCAN+rVV10": 1.6, "HSE06-D3(BJ)": 1.2, "rev-vdW-DF2": 1.9, "RPBE": 1.6, "ωB97M-V": 0.1}, "spread_in_decades": 1.8}, {"celsius": 700, "log10_per_second": {"r²SCAN+rVV10": 3.4, "HSE06-D3(BJ)": 3.0, "rev-vdW-DF2": 3.7, "RPBE": 3.4, "ωB97M-V": 2.1}, "spread_in_decades": 1.6}]}, {"of": "Backwards from the path's end over the saddle. The molecule can desorb instead, so this doesn't rank gases by how readily they react.", "rates": [{"celsius": 400, "log10_per_second": {"r²SCAN+rVV10": 1.8, "HSE06-D3(BJ)": 1.7, "rev-vdW-DF2": null, "RPBE": null, "ωB97M-V": 0.6}}]}]}, "states": {"about": "All of these are r²SCAN+rVV10's, unless a key names another method. An atom's number is its place in the cell, and a bonded neighbour is any atom within about 1.3 times the sum of the covalent radii, which at a saddle can be a mere contact. Energies count from the surface before the step, with any arriving gas far away. An imaginary wavenumber is from DFT's curvature along a direction that the optimiser's model gave, so its size is a lower limit. Stiff vibrations are the harmonic ones above 1300 cm⁻¹, of the atoms around the reacting bonds alone. A slab's gap and edges are those of the whole thin slab at its k-points, surface states and underside included, so they aren't the material's own. Those points omit Γ, so they can overstate even the slab's gap, and serve only to compare states. Where a molecule has no bound empty level, its LUMO is a state of its box. The dipole is the whole cell's, and is positive where its positive end is on top.", "in_order": [{"state": "the surface before the step", "is": "a minimum", "energy_eV": 0.0, "lengths_Å": {"C74–H73": 3.11, "Ga5–C74": 1.97, "N2–H73": 1.03}, "stiff_vibrations_per_cm": [1438, 1447, 3017, 3097, 3109, 3384], "bonded_neighbours_Å": {"N2": "H73 1.03, Ga4 1.98, Ga14 1.99, Ga5 2.18", "Ga5": "C74 1.97, N2 2.18, As17 2.47, As3 2.57", "H73": "N2 1.03", "C74": "H77 1.09, H76 1.09, H75 1.09, Ga5 1.97"}, "bader_charges_e": {"N2": -1.4, "Ga5": 1.09, "H73": 0.35, "C74": -0.4}, "gap_eV": {"r²SCAN+rVV10": 1.75, "HSE06-D3(BJ)": 2.14}, "band_edges_from_the_vacuum_eV": {"r²SCAN+rVV10": {"highest_filled": -5.28, "lowest_empty": -3.53}, "HSE06-D3(BJ)": {"highest_filled": -5.47, "lowest_empty": -3.33}}, "dipole_e_Å": -0.01}, {"state": "the path's start", "is": "a minimum", "energy_eV": 0.0, "lengths_Å": {"C74–H73": 3.12, "Ga5–C74": 1.97, "N2–H73": 1.03}}, {"state": "the saddle", "is": "a saddle", "energy_eV": 2.02, "lengths_Å": {"C74–H73": 1.41, "Ga5–C74": 2.21, "N2–H73": 1.37}, "angles_deg": {"Ga5–C74–H73": 56, "N2–H73–C74": 159}, "imaginary_wavenumber_per_cm": 1558, "stiff_vibrations_per_cm": [1432, 1461, 1629, 2982, 3046, 3131], "bonded_neighbours_Å": {"N2": "Ga4 1.92, Ga14 1.93, Ga5 2.07", "Ga5": "H73 1.85, N2 2.07, C74 2.21, As17 2.43, As3 2.51", "H73": "C74 1.41, Ga5 1.85", "C74": "H77 1.09, H76 1.09, H75 1.10, H73 1.41, Ga5 2.21"}, "bader_charges_e": {"N2": -1.52, "Ga5": 1.06, "H73": 0.36, "C74": -0.44}, "gap_eV": {"r²SCAN+rVV10": 1.77, "HSE06-D3(BJ)": 2.16}, "dipole_e_Å": 0.07}, {"state": "the path's end", "is": "a minimum", "energy_eV": 0.71, "lengths_Å": {"C74–H73": 1.09, "Ga5–C74": 3.14, "N2–H73": 2.99}, "stiff_vibrations_per_cm": [1321, 1335, 1549, 1550, 3009, 3101, 3120, 3150], "bonded_neighbours_Å": {"N2": "Ga4 1.89, Ga5 1.90, Ga14 1.93", "Ga5": "N2 1.90, As17 2.44, As3 2.51", "H73": "C74 1.09", "C74": "H77 1.09, H76 1.09, H75 1.09, H73 1.09"}, "bader_charges_e": {"N2": -1.53, "Ga5": 1.03, "H73": -0.02, "C74": -0.02}, "gap_eV": {"r²SCAN+rVV10": 1.73, "HSE06-D3(BJ)": 2.12}, "dipole_e_Å": 0.05}, {"state": "the surface after the step", "is": "a minimum", "bonded_neighbours_Å": {"N2": "Ga5 1.89, Ga4 1.89, Ga14 1.93", "Ga5": "N2 1.89, As17 2.44, As3 2.51"}, "bader_charges_e": {"N2": -1.53, "Ga5": 1.0}, "gap_eV": {"r²SCAN+rVV10": 1.73, "HSE06-D3(BJ)": 2.12}, "band_edges_from_the_vacuum_eV": {"r²SCAN+rVV10": {"highest_filled": -5.34, "lowest_empty": -3.61}, "HSE06-D3(BJ)": {"highest_filled": -5.51, "lowest_empty": -3.39}}, "dipole_e_Å": -0.04}, {"state": "the leaving gas", "is": "a molecule of CH₄", "lengths_Å": {"C74–H73": 1.09}, "bonded_neighbours_Å": {"H73": "C74 1.09", "C74": "H76 1.09, H77 1.09, H73 1.09, H75 1.09"}, "bader_charges_e": {"H73": -0.01, "C74": 0.02}, "homo_lumo_gap_eV": {"r²SCAN+rVV10": 9.74, "HSE06-D3(BJ)": 10.18}}]}, "structures": {"about": "Positions in Å of the reacting groups and the atoms that hold them, with the vacuum along +z. The slab is periodic in its plane, so two bonded atoms may be printed a cell apart. The minima and saddles are r²SCAN+rVV10's.", "the path's start": "N2 3.90 1.36 14.72; As3 7.86 1.13 15.47; Ga4 2.12 2.23 14.66; Ga5 5.70 2.49 15.17; Ga14 4.00 0.02 13.24; As17 5.96 4.08 13.30; H73 3.85 0.77 15.57; C74 5.17 3.27 16.89; H75 5.91 4.01 17.21; H76 4.21 3.78 16.81; H77 5.10 2.50 17.66", "the saddle": "N2 3.94 1.41 14.70; As3 7.90 1.13 15.44; Ga4 2.19 2.20 14.62; Ga5 5.78 2.34 14.88; Ga14 3.98 0.01 13.37; As17 5.96 4.16 13.27; H73 4.38 1.78 15.94; C74 4.99 2.57 16.93; H75 5.69 3.42 16.97; H76 4.03 3.00 17.24; H77 5.33 1.84 17.66", "the path's end": "N2 3.99 1.40 14.69; As3 7.85 1.12 15.46; Ga4 2.27 2.19 14.70; Ga5 5.71 2.20 14.71; Ga14 3.99 0.02 13.34; As17 5.95 4.15 13.27; H73 4.70 2.99 17.12; C74 5.48 3.67 17.48; H75 6.02 4.13 16.64; H76 5.01 4.46 18.05; H77 6.18 3.11 18.09"}, "run_times": ["relaxations with the learned potential PET-MAD and D3(BJ) (77 atoms): 27 s on 8 vCPUs (AMD EPYC).", "search for the step's paths with the learned potential PET-MAD and D3(BJ) (77 atoms): 386 s on 16 vCPUs (Intel Xeon).", "r²SCAN+rVV10 relaxation in our DFT code, with the learned potential PET-MAD choosing the steps, 3 runs (72 to 77 atoms): 73 to 115 s each on 16 vCPUs (AMD EPYC, Intel Xeon).", "r²SCAN+rVV10 single point in our DFT code, with a search for lower electronic states, 7 runs (72 to 77 atoms): 118 to 396 s each on 16 vCPUs (AMD EPYC, AMD EPYC 9755, Intel Xeon).", "r²SCAN+rVV10 search for saddles and their ends in our DFT code, with the learned potential PET-MAD choosing the steps (77 atoms): 865 s on 16 vCPUs (Intel Xeon).", "r²SCAN+rVV10 relaxation of a molecule in our DFT code, with the learned potential PET-MAD choosing the steps (5 atoms): 25 s on 8 vCPUs (AMD EPYC).", "r²SCAN+rVV10 single point of a molecule in our DFT code, with a search for lower electronic states (5 atoms): 24 s on 8 vCPUs (AMD EPYC 9755).", "rev-vdW-DF2 single point of a molecule in our DFT code, with a search for lower electronic states (5 atoms): 10 s on 8 vCPUs (AMD EPYC).", "RPBE single point of a molecule in our DFT code, with a search for lower electronic states (5 atoms): 6 s on 8 vCPUs (AMD EPYC).", "HSE06-D3(BJ) single point of a molecule in our DFT code, with a search for lower electronic states (5 atoms): 24 s on 8 vCPUs (AMD EPYC).", "ωB97M-V single point of a molecule in our DFT code, with a search for lower electronic states (5 atoms): 48 s on 8 vCPUs (AMD EPYC).", "rev-vdW-DF2 single point in our DFT code, with a search for lower electronic states (77 atoms): 100 s on 16 vCPUs (AMD EPYC).", "RPBE single point in our DFT code, with a search for lower electronic states (77 atoms): 84 s on 16 vCPUs (AMD EPYC).", "HSE06-D3(BJ) single point in our DFT code, with a search for lower electronic states (77 atoms): 702 s on 16 vCPUs (AMD EPYC).", "ωB97M-V single point in our DFT code, with a search for lower electronic states (77 atoms): 2,529 s on 16 vCPUs (AMD EPYC).", "rev-vdW-DF2 single points on 3 structures in our DFT code, with a search for lower electronic states (77 atoms): 841 s on 16 vCPUs (Intel Xeon).", "RPBE single points on 3 structures in our DFT code, with a search for lower electronic states (77 atoms): 184 s on 16 vCPUs (AMD EPYC).", "HSE06-D3(BJ) single points on 3 structures in our DFT code, with a search for lower electronic states (77 atoms): 4,257 s on 16 vCPUs (Intel Xeon).", "ωB97M-V single points on 3 structures in our DFT code, with a search for lower electronic states (77 atoms): 7,345 s on 16 vCPUs (AMD EPYC).", "r²SCAN+rVV10 force constants by finite differences in our DFT code, 4 runs (72 to 77 atoms): 589 to 1,657 s each on 16 vCPUs (AMD EPYC, Intel Xeon 6975P-C).", "r²SCAN+rVV10 force constants by finite differences in our DFT code (5 atoms): 81 s on 8 vCPUs (AMD EPYC 9755)."]}